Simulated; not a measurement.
{"formula": "Ca5YMg4", "space_group": "Pmmm", "property": "relaxed structure and formation energy", "method": {"name": "r²SCAN", "program": "dft", "known_error": "On alloys and other crystals with few anions or none in our tests, it missed measured formation enthalpies by 0.05 eV per atom and volumes by 1.5% on average. Its competing phases and elements may have used any of our builds. Put on one zero, their energies agreed within 0.13 meV per atom in nine of ten, but about one magnetic run in fifty ended in another state."}, "notes": ["A learned potential took the relaxation's first steps, and DFT finished it. No distortion of lower symmetry was looked for, except any that an order of spins or orbitals brings, so the crystal may be unstable against one.", "The hull is built from a list of measured and predicted phases of these elements, in the same method. Most of those were relaxed by a learned potential and then loosely by DFT, which in a few left the potential's cell as it was.", "In our tests the cohesive energies of 22 transition metals missed by 0.4 eV per atom on average, and a compound carries its elements' errors in proportion.", "The states at the Fermi level are averaged over about 0.1 eV.", "A label such as Ca1 counts that element's sites, in the structure's order.", "The formation energy is relative to fcc Ca, hcp Y (ferromagnetic in r²SCAN, unlike the real metal; the moments lower that metal by about 40 meV per Y atom) and hcp Mg.", "Our list of phases has no other structure of this formula, so none was compared.", "r²SCAN can give a metal moments that are too large, or that the real one lacks, and can choose the wrong order."], "structure": {"cell": {"a": 3.914, "b": 7.919, "c": 21.071}, "sites": [["Ca", "1a", 0, 0, 0], ["Ca", "1e", 0, 0.5, 0], ["Ca", "2q", 0, 0, 0.1894], ["Ca", "2q", 0, 0, 0.3865], ["Ca", "2r", 0, 0.5, 0.1927], ["Ca", "2r", 0, 0.5, 0.3788], ["Y", "2p", 0.5, 0.2703, 0.5], ["Mg", "4v", 0.5, 0.2389, 0.288], ["Mg", "4v", 0.5, 0.253, 0.0947]], "relaxed_in": "r²SCAN", "before_relaxation": {"source": "a calculated one from the Alexandria database", "space_group": "P4/mmm", "cell": {"a": 3.753, "c": 22.974}, "sites": [["Ca", "1a", 0, 0, 0], ["Ca", "2g", 0, 0, 0.1913], ["Ca", "2g", 0, 0, 0.3838], ["Y", "1d", 0.5, 0.5, 0.5], ["Mg", "2h", 0.5, 0.5, 0.0958], ["Mg", "2h", 0.5, 0.5, 0.2876]]}}, "values": {"formation_energy_eV_per_atom": -0.025, "energy_above_hull_meV_per_atom": 56, "cohesive_energy_eV_per_atom": 2.16, "band_gap_eV": 0.0, "states_at_fermi_level_per_eV_per_atom": 0.82, "unenhanced_sommerfeld_coefficient_mJ_per_K2_per_mol_of_atoms": 1.93, "density_g_per_cm3": 1.97, "volume_Å3_per_atom": 32.66, "magnetic_order": "antiferromagnetic", "kind_of_order_is_decided_in_this_method": true, "net_moment_μB_per_formula_unit": 0.0, "dimensions_of_bonding": 3, "is_polar": false, "nearest_neighbours_Å": {"Ca–Mg": 3.41, "Y–Y": 3.64}, "neighbours": {"Ca1": "8 Mg at 3.44 Å and 6 Ca (2 at 3.91, 2 at 3.96 and 2 at 3.99 Å)", "Ca2": "8 Mg at 3.41 Å and 6 Ca (2 at 3.91, 2 at 3.96 and 2 at 4.06 Å)", "Ca3": "8 Mg (4 at 3.42 and 4 at 3.44 Å) and 5 Ca (2 at 3.91, 2 at 3.96 and 1 at 3.99 Å)", "Ca4": "4 Mg at 3.42 Å, 4 Y at 3.76 Å and 4 Ca (2 at 3.91 and 2 at 3.96 Å)", "Ca5": "8 Mg (4 at 3.45 and 4 at 3.48 Å) and 6 Ca at 3.91 to 4.06 Å", "Ca6": "4 Mg at 3.43 Å, 4 Y at 3.70 Å and 5 Ca (2 at 3.91, 1 at 3.92 and 2 at 3.96 Å)", "Y": "4 Y (1 at 3.64, 2 at 3.91 and 1 at 4.28 Å) and 8 Ca (4 at 3.70 and 4 at 3.76 Å)", "Mg1 and Mg2": "8 Ca at 3.41 to 3.48 Å"}, "shortest_distances_of_other_pairs_Å": {"Mg–Mg": 3.78}, "lowest_mixture_of_other_formulas": [{"formula": "CaMg2", "space_group": "P6_3/mmc", "share_of_atoms": 0.45, "formation_energy_eV_per_atom": -0.131, "structure_is_from": "the Materials Project"}, {"formula": "Ca", "share_of_atoms": 0.35}, {"formula": "YMg", "space_group": "Pm-3m", "share_of_atoms": 0.2, "formation_energy_eV_per_atom": -0.112, "structure_is_from": "the Materials Project"}], "energy_above_that_mixture_meV_per_atom": 56}, "notes_on_the_results": {"notes": ["The crystal's relaxation began in space group P4/mmm with 10 atoms in the primitive cell, and didn't keep that symmetry.", "Against the structure on which the magnetic orders were first compared, the lowest one's relaxation shifts atoms by up to 0.16 Å."]}, "run_times": {"relaxation_and_ground_state": ["The learned potential PET-MAD, first guess at the structure, which DFT may not use (10 atoms): 9 s on 4 vCPUs (Intel Xeon).", "r²SCAN single point, 9 runs (10 atoms): from 12 s (144 k-points, light settings) to 36 s (196 k-points, spin-polarised, light settings) on 4 vCPUs (AMD EPYC), summing to 3.5 min.", "r²SCAN single point, 18 runs (spin-polarised): from 7 s (20 atoms, 72 k-points, light settings) to 1.9 min (40 atoms, 128 k-points) on 16 vCPUs (AMD EPYC), summing to 7.8 min.", "r²SCAN relaxation, 5 runs (spin-polarised): from 14 s (10 atoms, 128 k-points, 2 steps) to 85 s (40 atoms, 32 k-points, 6 steps) on 16 vCPUs (AMD EPYC), summing to 3.6 min.", "r²SCAN single point with band energies (40 atoms, 128 k-points, bands at 78 k-points, spin-polarised): 4.9 min on 16 vCPUs (AMD EPYC).", "Together these used 4.6 vCPU-hours."]}}